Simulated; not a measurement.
{"formula": "CaYAgTe2Se", "space_group": "Cmcm", "property": "dielectric response", "method": {"name": "r²SCAN perturbation theory for the field, and r²SCAN+rVV10 finite displacements for the vibrations, at 0 K", "program": "dft", "known_error": "In our tests against measurements, in r²SCAN, electronic permittivities over 5, in transition metals' compounds, were typically 16% too high (12 crystals), and static ones under 20 in those compounds were 13% off (10, mostly measured at room temperature)."}, "notes": ["In our tests on crystals that have gaps under 1.5 eV and no Pb or Bi, the electronic permittivity was up to 40% off.", "The indices and the reflectance, at normal incidence, hold well below the gap and above the vibrations, and the polarisability is by Clausius and Mossotti's relation. A single permittivity is a mean over directions, and the single index and the reflectance follow from the mean electronic permittivity. The principal indices are listed lowest first, and the birefringence is their spread.", "Tensors have x along a and y in the plane of a and b, and a Born tensor is that of the atom at its site's listed position, with a row for each direction of the field.", "The listed frequencies are harmonic, at Γ and transverse, with each degenerate set given once. Stability away from Γ wasn't calculated.", "The values leave out spin–orbit coupling.", "The remaining notes are on the crystal's structure and ground state.", "r²SCAN+rVV10 puts Cu's and Ag's filled d levels too high, so such a compound's gap is typically 0.6 to 1.1 eV too narrow, and can close.", "With spin–orbit coupling a gap in r²SCAN+rVV10 is usually too narrow, so it needn't be nearer the real one than the gap without."], "caution": "Some of these results are doubtful; see the notes after them.", "values": {"static_permittivity": 19.2, "electronic_permittivity": 8.43, "ionic_permittivity": 10.7, "refractive_index": 2.9, "principal_refractive_indices": [2.842, 2.929, 2.937], "birefringence": 0.096, "reflectance_below_the_gap": 0.238, "electronic_polarisability_Å3_per_formula_unit": 27.8, "static_permittivity_tensor": [[18.2, 0, 0], [0, 17.3, 0], [0, 0, 22.0]], "electronic_permittivity_tensor": [[8.63, 0, 0], [0, 8.58, 0], [0, 0, 8.08]], "born_charges_e": [{"site": "Ag", "mean": 0.63, "tensor": [[0.68, 0, 0], [0, 0.73, 0], [0, 0, 0.48]]}, {"site": "Ca", "mean": 3.0, "tensor": [[2.74, 0, 0], [0, 3.33, 0], [0, 0, 2.92]]}, {"site": "Y", "mean": 3.79, "tensor": [[4.49, 0, 0], [0, 2.98, -0.47], [0, 0.02, 3.9]]}, {"site": "Te", "mean": -2.39, "tensor": [[-2.72, 0, 0], [0, -2.33, 0.3], [0, 0.41, -2.11]]}, {"site": "Se", "mean": -2.64, "tensor": [[-2.47, 0, 0], [0, -2.38, 0], [0, 0, -3.07]]}], "infrared_active_frequencies_cm-1": [45, 56, 73, 76, 101, 113, 113, 118, 130, 132, 139, 153, 163, 164, 167, 183], "permittivity_that_each_adds": [0.01, 0.16, 0.18, 0.02, 1.82, 1.17, 0.02, 2.4, 0.26, 2.11, 0.16, 1.32, 0.9, 0.01, 0.07, 0.12], "other_optical_frequencies_cm-1": [46, 51, 62, 62, 84, 87, 90, 105, 114, 119, 126, 128, 150, 152, 152, 161, 163], "highest_polar_longitudinal_frequency_cm-1": 208}, "structure": {"cell": {"a": 4.286, "b": 14.223, "c": 10.714}, "sites": [["Ag", "4c", 0, 0.4799, 0.25], ["Ca", "4c", 0, 0.7391, 0.25], ["Y", "4a", 0, 0, 0], ["Te", "8f", 0, 0.3504, 0.0591], ["Se", "4c", 0, 0.0901, 0.25]], "relaxed_in": "r²SCAN+rVV10", "starting_structure": "a calculated one from the Open Quantum Materials Database"}, "ground_state": {"method": "r²SCAN+rVV10", "program": "dft", "energy_above_hull_meV_per_atom": 60, "magnetic_order": "none"}, "notes_on_the_results": {"notes": ["The least direct gap is only 1.40 eV in r²SCAN+rVV10, whose gaps are usually too narrow, so the electronic permittivity and the figures that grow with it may be too large. In our tests r²SCAN's ε∞ was 7% above measurement in GaAs, but 29% in Cu₂O, whose band edge has d states.", "Of the 10.7 that the ions add to the mean permittivity, 2.40 comes from the vibration at 118 cm⁻¹ (kinetic energy 37% Y, 29% Te, 17% Se and 16% Ag), 2.11 from that at 132 cm⁻¹ (54% Y, 25% Te and 12% Ca) and 1.82 from that at 101 cm⁻¹ (72% Ca and 12% Te). The lowest vibration that adds 0.1 or more is at 56 cm⁻¹ (56% Ag and 30% Te), and adds 0.16. The polar vibrations' mean frequency, weighted by what each adds and taken over inverse squares, is 118 cm⁻¹.", "The lowest optical vibration's kinetic energy is 59% Te, 21% Y and 11% Ag, and the highest one's 60% Y, 16% Ca and 15% Te.", "The structure's symmetry forbids piezoelectricity."]}, "run_times": {"this_property": ["r²SCAN+rVV10 finite-difference Γ-point phonons with their ground state (12 atoms, 80 k-points): 63 s on 16 vCPUs (AMD EPYC).", "r²SCAN DFPT permittivity and Born charges with their ground state (12 atoms, 80 k-points, 605-point k-mesh for the density and further k-points of its own for the field's response): 96 s on 16 vCPUs (AMD EPYC).", "Together these used 42 vCPU-minutes."]}}